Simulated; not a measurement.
{"formula": "Ba2AgSn6", "space_group": "P-3m1", "property": "optical response and colour of a metal", "method": {"name": "r²SCAN", "program": "dft", "known_error": "In our tests on 21 metals, its reflectance near 633 nm missed the measured one by 4 percentage points in the median, but by 19 to 28 in copper, TiN and AuAl₂, and in an earlier test by 38 in VN."}, "notes": ["The spectrum is that of independent particles, without local fields or spin–orbit coupling. The free electrons' damping isn't calculated, but taken as 0.1 eV. The transitions between bands are smeared by 0.1 eV, and their lifetimes, which would smooth peaks and dips, are left out.", "A reflectance is a flat surface's at normal incidence, and the colour is that of its mirror reflection in daylight. They and ε are means over polarisations. The film is free-standing and has that mean ε, and the sunlight is AM1.5G. The sphere is far smaller than the wavelength, and a value for a range is a mean over photon energy.", "The lowest plasmon is taken as the first energy at which ε₁ rises through zero with an ε₂ under 2, or under 5 if that zero is sharp. The strongest peak of energy loss can lie far higher. Over 8 eV ε₁ often grazes zero, so the plasmon can be many eV wide, and another zero could have counted. Its energy hasn't been tested against measurement.", "The remaining notes are on the crystal's structure and ground state.", "r²SCAN puts grey tin, the reference for Sn, about 0.1 eV per atom too far below white tin, the metal (against the real difference in Mehl et al., arXiv:2010.07168). So a metal's formation energy can be about 0.1 eV too high for each Sn atom, as our fit to measured intermetallics also finds, with a wide scatter. That changes its energy above the hull only where elemental Sn is a competing phase."], "values": {"unscreened_plasma_energy_of_free_electrons_eV": 4.32, "least_unscreened_plasma_energy_over_polarisations_eV": 2.81, "polarisation_of_plasmon_and_onset": "across c", "lowest_plasmon_eV": 11.28, "interband_onset_eV": null, "reflectance_percent": {"450 nm": 60, "550 nm": 61, "633 nm": 61, "650 nm": 61}, "permittivity_at_633_nm": {"ε1": -4.1, "ε2": 21}, "interband_ε2": {"0.5 eV": 89, "0.75 eV": 37, "1 eV": 33, "1.25 eV": 25, "1.5 eV": 20, "2 eV": 20, "3 eV": 14, "5 eV": 5.2}, "plasmonic_quality_−ε1/ε2_at_633_nm": 0.19, "colour_CIELAB": {"L*": 83, "a*": -1, "b*": 1, "C*": 1}, "sunlight_absorbed_by_an_opaque_piece_percent": 36, "daylight_through_a_10_nm_film_percent": 23, "width_of_hyperbolic_range_eV": 0.0, "absorption_of_a_small_sphere_in_water_um2_per_um3": {"400 to 700 nm": 13, "700 to 1350 nm": 4.4}, "mean_interband_ε2_from_800_to_2500_nm": 36}, "structure": {"cell": {"a": 7.009, "c": 6.285}, "sites": [["Ba", "2d", "1/3", "2/3", 0.1578], ["Ag", "1a", 0, 0, 0], ["Sn", "6i", 0.173, 0.827, 0.6702]], "relaxed_in": "r²SCAN", "starting_structure": "a calculated one from the Alexandria database"}, "ground_state": {"method": "r²SCAN", "program": "dft", "energy_above_hull_meV_per_atom": 43, "magnetic_order": "none"}, "notes_on_the_results": {"notes": ["The free electrons' plasma energy is 4.32 eV (4.9 across c and 2.8 along c). The plasmon is given for light polarised across c, where the crystal conducts best. With the transitions between bands, the lowest plasmon lies at 11.28 eV, where that polarisation's ε₁ rises through zero and ε₂, with the free electrons' part, is 0.54.", "For light polarised across c, the ε₂ of the transitions between bands is already over 1 at 0.3 eV, the lowest energy that is looked at, so no onset is given. A clear window, in which it stays under 1 just above the plasmon, is looked for only where the plasmon lies under 5 eV.", "At 633 nm, by axis, ε is −13 + 22i across c and 13 + 19i along c. Depending on the polarisation, it reflects 68% across c and 48% along c, a contrast of 20 points.", "The absorption of a small sphere of it in water has no strong, clear peak between 0.5 and 5 eV, but rises to 102 μm² per μm³ by 5 eV. The sphere's plasmon needs ε₁ near −3.5 and a small ε₂.", "From 0.77 eV to 2.79 eV, ε₁ is negative for one polarisation and positive for another. But to count as hyperbolic it has to be larger in size than ε₂ in both, and no such range is 0.05 eV wide. Within that stretch it comes nearest at 1.33 eV, where ε is −21 + 28i across c and 9.3 + 13i along c."]}, "run_times": {"this_property": ["r²SCAN single point with independent-particle optics (9 atoms, 252 k-points, 146 bands, k·p interpolation between the k-points): 90 s on 4 vCPUs (AMD EPYC)."]}}